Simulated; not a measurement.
{"formula": "NiPd3", "space_group": "Pm-3m", "property": "relaxed structure and formation energy", "method": {"name": "r²SCAN", "program": "dft", "known_error": "On magnetic metals in our tests, it missed measured formation enthalpies by 0.08 eV per atom and volumes by 2% on average. Its competing phases and elements may have used any of our builds. Put on one zero, their energies agreed within 0.13 meV per atom in nine of ten, but about one magnetic run in fifty ended in another state."}, "notes": ["A learned potential took the relaxation's first steps, and DFT finished it. No distortion of lower symmetry was looked for, except any that an order of spins or orbitals brings, so the crystal may be unstable against one.", "The hull is built from a list of measured and predicted phases of these elements, in the same method. Most of those were relaxed by a learned potential and then loosely by DFT, which in a few left the potential's cell as it was.", "In our tests the cohesive energies of 22 transition metals missed by 0.4 eV per atom on average, and a compound carries its elements' errors in proportion.", "The states at the Fermi level are averaged over about 0.1 eV.", "The formation energy is relative to ferromagnetic fcc Ni and fcc Pd (ferromagnetic in r²SCAN, unlike the real metal; the moments lower that metal by about 10 meV per Pd atom).", "r²SCAN can give a metal moments that are too large, or that the real one lacks, and can choose the wrong order."], "structure": {"cell": {"a": 3.826}, "sites": [["Ni", "1a", 0, 0, 0], ["Pd", "3c", 0, 0.5, 0.5]], "relaxed_in": "r²SCAN", "before_relaxation": {"source": "a calculated one from the Alexandria database", "space_group": "Pm-3m", "cell": {"a": 3.866}, "sites": [["Ni", "1a", 0, 0, 0], ["Pd", "3c", 0, 0.5, 0.5]]}}, "values": {"formation_energy_eV_per_atom": 0.029, "energy_above_hull_meV_per_atom": 51, "cohesive_energy_eV_per_atom": 4.21, "band_gap_eV": 0.0, "states_at_fermi_level_per_eV_per_atom": 1.29, "unenhanced_sommerfeld_coefficient_mJ_per_K2_per_mol_of_atoms": 3.03, "density_g_per_cm3": 11.2, "volume_Å3_per_atom": 14.0, "magnetic_order": "ferromagnetic", "kind_of_order_is_decided_in_this_method": true, "net_moment_μB_per_formula_unit": 2.02, "dimensions_of_bonding": 3, "is_polar": false, "nearest_neighbours_Å": {"Ni–Pd": 2.71}, "neighbours": {"Ni": "12 Pd at 2.71 Å [cuboctahedron]", "Pd": "4 Ni at 2.71 Å and 8 Pd at 2.71 Å [cuboctahedron]"}, "shortest_distances_of_other_pairs_Å": {"Ni–Ni": 3.83}, "lowest_mixture_of_other_formulas": [{"formula": "Ni2Pd5", "space_group": "I4/mmm", "share_of_atoms": 0.583, "formation_energy_eV_per_atom": -0.02, "structure_is_from": "our own calculations"}, {"formula": "NiPd4", "space_group": "I4/mmm", "share_of_atoms": 0.417, "formation_energy_eV_per_atom": -0.016, "structure_is_from": "Alexandria"}], "energy_above_that_mixture_meV_per_atom": 47}, "notes_on_the_results": {"notes": ["The crystal lies 51 meV per atom above another structure of this formula, one built by analogy with a form of NiPdPt₂, in space group P4/mmm. That structure has a formation energy of −0.023 eV per atom and 14.0 Å³ per atom, and is listed with 4 atoms in its primitive cell. On its own mesh of k-points, that structure's gap is zero in r²SCAN.", "The relaxed crystal is itself among the listed phases, one built by analogy with a form of NiPt₃."]}, "run_times": {"relaxation_and_ground_state": ["The learned potential PET-OMat, first guess at the structure, which DFT may not use (4 atoms): 9 s on 4 vCPUs (Intel Xeon).", "r²SCAN single point, 6 runs: from 6 s (4 atoms, 864 k-points, light settings) to 10 s (8 atoms, 432 k-points, spin-polarised, light settings) on 4 vCPUs (AMD EPYC), summing to 45 s.", "r²SCAN relaxation (4 atoms, 686 k-points, spin-polarised, 4 steps): 10 s on 4 vCPUs (AMD EPYC).", "r²SCAN relaxation (4 atoms, 3,456 k-points, spin-polarised, 4 steps): 9 s on 16 vCPUs (AMD EPYC).", "r²SCAN single point, 3 runs (8 atoms, spin-polarised): from 21 s (432 k-points, light settings) to 43 s (810 k-points) on 4 vCPUs (AMD EPYC), summing to 87 s.", "r²SCAN single point (16 atoms, 256 k-points, spin-polarised, light settings): 17 s on 16 vCPUs (AMD EPYC).", "r²SCAN relaxation (8 atoms, 810 k-points, spin-polarised, 5 steps): 50 s on 16 vCPUs (AMD EPYC).", "r²SCAN single point with band energies (4 atoms, 3,456 k-points, bands at 140 k-points, spin-polarised): 19 s on 4 vCPUs (AMD EPYC).", "Together these used 32 vCPU-minutes."]}}